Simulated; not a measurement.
{"formula": "Ba2CuTeO6", "space_group": "P-1", "property": "surface energy and band edges", "of": {"face": "(0 1 1)", "terminations": ["2 O, with Te at 0.34 Å beneath it as cut", "Cu, with Ba at 0.57 Å beneath it as cut"]}, "method": {"name": "r²SCAN on a slab", "program": "dft"}, "notes": ["The cut breaks 24.7 Ba–O (2.79 to 3.25 Å), 7.1 Cu–O (2.02 to 2.25 Å) and 1.8 Te–O (1.92 Å) bonds per nm², for the two new faces together.", "The slab's two sides differ, so its energy and stress are their means, and any pair of numbers is in the order of the terminations.", "The slab is bare and stoichiometric. A learned potential (PET-OMat) chose its cut.", "The values leave out spin–orbit coupling.", "The remaining notes are on the crystal's structure and ground state.", "r²SCAN can choose the wrong magnetic order, or give one to a crystal that really has none."], "caution": "Some of these results are doubtful; see the notes after them.", "structure": {"cell": {"a": 5.722, "b": 5.878, "c": 10.138, "alpha": 74.19, "beta": 88.72, "gamma": 61.06}, "sites": [["Ba", "2i", 0.1278, 0.7388, 0.3772], ["Ba", "2i", 0.2929, 0.4345, 0.8517], ["Cu", "2i", 0.3962, 0.1837, 0.2152], ["Te", "1a", 0, 0, 0], ["Te", "1f", 0.5, 0, 0.5], ["O", "2i", 0.1547, 0.6386, 0.1251], ["O", "2i", 0.1622, 0.0957, 0.1268], ["O", "2i", 0.1665, 0.1998, 0.3757], ["O", "2i", 0.328, 0.8826, 0.9105], ["O", "2i", 0.3709, 0.2756, 0.5931], ["O", "2i", 0.3798, 0.7963, 0.6418]], "relaxed_in": "r²SCAN", "starting_structure": "a calculated one from the Open Quantum Materials Database", "slab": {"atoms": 160, "thickness_A": 20.1, "surface_cell": {"a": 10.24, "b": 11.44, "gamma": 104.8}}}, "values": {"mean_surface_energy_J_per_m2": null, "ionisation_energy_eV": null, "electron_affinity_eV": null}, "ground_state": {"method": "r²SCAN", "program": "dft", "energy_above_hull_meV_per_atom": 0, "magnetic_order": "antiferromagnetic"}, "notes_on_the_results": {"notes": ["As cut, the slab has an electric field inside, from a polar cut or from charge that passes between its sides, and it wasn't relaxed. Another termination of this face needn't have one. Such a field tilts a slab's levels, and makes its energy depend on its thickness. So its figures are unreliable, and none is given as a value.", "The remaining notes are on the crystal's structure and ground state.", "The crystal's relaxation began in space group C2/m with 20 atoms in the primitive cell, and didn't keep that symmetry.", "Without a U, the gap in r²SCAN of a compound with moments on an open d shell can be several times too narrow."], "on_the_method": {"known_error": "None applies, since it gives no value."}}, "run_times": {"this_property": ["The learned potential PET-OMat, first guess at the structure, which DFT may not use (40 atoms): 9 s on 4 vCPUs (Intel Xeon).", "The learned potential PET-OMat, screening and relaxations of candidate slabs, 7 runs: from 7 s (at most 96 atoms) to 18 min (at most 200 atoms, 14 faces) on 16 vCPUs (AMD EPYC), summing to 32 min.", "r²SCAN relaxation in a fixed cell, 8 runs (spin-polarised, cell with vacuum): from 4.5 min (120 atoms, 4 k-points, 7 steps) to 13 min (160 atoms, 6 k-points, 8 steps) on 16 vCPUs (AMD EPYC), summing to 69 min.", "r²SCAN single point, 20 runs (spin-polarised): from 15 s (40 atoms, 20 k-points) to 10 min (160 atoms, 9 k-points, cell with vacuum) on 16 vCPUs (AMD EPYC), summing to 66 min.", "r²SCAN single point, 2 runs (spin-polarised, cell with vacuum): 23 min (120 atoms, 60 k-points) and 28 min (160 atoms, 30 k-points) on 32 vCPUs (Intel Xeon).", "r²SCAN single point with band energies, 5 runs (spin-polarised): from 15 s (40 atoms, 12 k-points, bands at 1 k-point) to 17 min (160 atoms, 9 k-points, bands at 14 k-points, cell with vacuum) on 16 vCPUs (AMD EPYC), summing to 58 min.", "HSE06 single point with band energies (40 atoms, 12 k-points, bands at 4 k-points, spin-polarised): 78 s on 32 vCPUs (AMD EPYC).", "HSE06 single point, out of memory (120 atoms, 4 k-points, spin-polarised, cell with vacuum): 99 s on 16 vCPUs (AMD EPYC).", "HSE06 single point (120 atoms, 4 k-points, spin-polarised, cell with vacuum): 11 h on 32 vCPUs (Intel Xeon).", "Together these used 430 vCPU-hours.", "These runs were for 6 cuts of its faces together."]}}